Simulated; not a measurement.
{"formula": "MoRh5Pt6", "space_group": "Immm", "property": "electric field gradients and quadrupole couplings", "method": {"name": "r²SCAN", "program": "dft", "known_error": "These runs use's own PAW data, which differ from the ground state's."}, "notes": ["The gradients are for atoms at rest. Vzz is the tensor's principal value of largest size. A coupling is the size of eQVzz/h, for the isotope's tabulated quadrupole moment Q (Stone, IAEA, INDC(NDS)-0833, 2021). A site's number counts its element's sites in the structure's order.", "Spin–orbit coupling is left out, which can move the gradients at and beside Pt. In our tests it moved some heavy elements' by next to nothing, and Bi's in Bi₂Se₃ by over half."], "caution": "Some of these results are doubtful; see the notes after them.", "structure": {"cell": {"a": 3.865, "b": 7.803, "c": 11.62}, "sites": [["Mo", "2a", 0, 0, 0], ["Rh", "2d", 0.5, 0, 0.5], ["Rh", "4i", 0, 0, 0.3386], ["Rh", "4j", 0.5, 0, 0.161], ["Pt", "4h", 0, 0.2544, 0.5], ["Pt", "8l", 0, 0.2478, 0.167]], "relaxed_in": "r²SCAN", "starting_structure": "a calculated one from the Alexandria database"}, "values": {"sites": {"Mo": {"Vzz_1e21_V_per_m2": -0.85, "asymmetry": 0.01, "isotope": "95Mo", "quadrupole_coupling_size_MHz": 0.453, "highest_NQR_line_MHz": 0.136}, "Rh1": {"Vzz_1e21_V_per_m2": -2.28, "asymmetry": 0.97}, "Rh2": {"Vzz_1e21_V_per_m2": -0.86, "asymmetry": 0.51}, "Rh3": {"Vzz_1e21_V_per_m2": -1.9, "asymmetry": 0.44}, "Pt1": {"Vzz_1e21_V_per_m2": 0.54, "asymmetry": 1.0}, "Pt2": {"Vzz_1e21_V_per_m2": 1.13, "asymmetry": 0.1, "Vzz_axis": "along its bonds to Mo and Rh"}}}, "ground_state": {"method": "r²SCAN", "program": "dft", "energy_above_hull_meV_per_atom": 35, "magnetic_order": "none"}, "notes_on_the_results": {"notes": ["At Pt1, a coarser mesh of k-points changes the gradient by 23%.", "At Pt2, a coarser mesh of k-points changes the gradient by 12%.", "By Löwdin's projections in the DFT code, Pt1's d orbitals hold 8.83 electrons, and dxy + dx²−y² − (dxz + dyz)/2 − dz² is +0.02, with z along the axis of Vzz; Pt2's d orbitals hold 8.86 electrons, and dxy + dx²−y² − (dxz + dyz)/2 − dz² is +0.01, with z along the axis of Vzz. These counts move charge from anions to cations, so they compare only between sites with like neighbours, and to about 0.03 electron. A positive imbalance makes Vzz more positive, but uneven p orbitals, which aren't counted, often outweigh it.", "The gradient at Pt1 and Pt2 is what is left of large parts that cancel.", "At Mo, Rh1, Rh2 and Rh3, a coarser mesh of k-points may change the gradient by up to a quarter, or by 0.04 × 10²¹ V/m² where it is small.", "We haven't compared a gradient at Pt1 and Pt2 with measurement, so the known error doesn't cover it.", "Where the asymmetry is near 1, Vzz's sign and axis say little."]}, "run_times": {"this_property": ["r²SCAN single point with electric field gradients (12 atoms, 1,080 k-points): 2.0 min on 4 vCPUs (Intel Xeon).", "r²SCAN single point with electric field gradients on a coarser k-mesh as a check (12 atoms, 540 k-points): 41 s on 4 vCPUs (Intel Xeon).", "r²SCAN single point (12 atoms, 540 k-points): 15 s on 16 vCPUs (AMD EPYC).", "Together these used 15 vCPU-minutes."]}}